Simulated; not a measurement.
{"formula": "Li2CuSb", "space_group": "F-43m", "property": "Raman spectrum", "method": {"name": "harmonic modes at Γ, from force constants, Born charges and Raman tensors by perturbation theory in r²SCAN, with Placzek's formula for a powder's areas at 532 nm and 300 K, off resonance", "program": "The DFT code, with our own scripts for the modes, their symmetries and their areas", "known_error": "In our tests on 40 insulators, half of 110 measured Raman lines were met within 1.4%, and nine in ten within 7%; the line of largest area was the one that is measured strongest in 8 of 10 crystals (whose spectra we took from memory), and no efficiency was set against a measured one."}, "notes": ["Strongest means of largest area. Widths aren't calculated, and a narrow line may stand taller.", "Only a few kinds of bond are examined in naming a mode's motion, so it may also stretch others.", "Polar modes are given at their transverse frequencies, with only the Raman area that is scattered within about 15 cm⁻¹ of those. Their longitudinal and oblique waves scatter at other frequencies, and are left out of the lines, the total and the shares.", "Copper's filled 3d levels lie too high in r²SCAN, which often makes the gap far too narrow, so the electrons' response may be several times too large.", "Stability away from Γ wasn't calculated.", "The values leave out spin–orbit coupling.", "The remaining notes are on the crystal's structure and ground state.", "A real form can lie above another if it is made at high pressure or temperature. DFT can also misrank two forms, as r²SCAN puts rutile above anatase, and hcp Co above bcc.", "With spin–orbit coupling a gap in r²SCAN is usually too narrow, so it needn't be nearer the real one than the gap without."], "caution": "Some of these results are doubtful; see the notes after them.", "structure": {"cell": {"a": 6.298}, "sites": [["Li", "4a", 0, 0, 0], ["Li", "4c", 0.25, 0.25, 0.25], ["Cu", "4b", 0.5, 0.5, 0.5], ["Sb", "4d", 0.75, 0.75, 0.75]], "relaxed_in": "r²SCAN", "starting_structure": "a calculated one from the Materials Project"}, "values": {"lines_allowed_by_symmetry": 3, "strongest_line_cm-1": 360, "strongest_line_percent_of_area": 50, "strongest_line_efficiency_1e-9_per_cm_per_sr": 4100, "total_efficiency_1e-9_per_cm_per_sr": 8200, "lines": [{"frequency_cm-1": 126, "symmetry": "T2", "area_percent_of_strongest": 85, "kinetic_energy_and_motion": "Cu 66%, Sb 32%; stretches Cu–Sb"}, {"frequency_cm-1": 242, "symmetry": "T2", "area_percent_of_strongest": 13, "kinetic_energy_and_motion": "Li 94%; stretches Li–Sb"}, {"frequency_cm-1": 360, "symmetry": "T2", "area_percent_of_strongest": 100, "kinetic_energy_and_motion": "Li 98%; stretches Li–Sb"}], "optical_modes_by_where_symmetry_allows_them": {"Raman and infrared": "3T2"}, "mean_electronic_permittivity": 14.66}, "ground_state": {"method": "r²SCAN", "program": "dft", "energy_above_hull_meV_per_atom": 33, "magnetic_order": "none"}, "notes_on_the_results": {"notes": ["The line at 126 cm⁻¹ is 85% as strong as the strongest, so a small error could make them change places.", "For the three strongest lines, the sites with at least 15% of the kinetic energy are: Li1 (75%) and Li2 (23%) in the T2 line at 360 cm⁻¹; Cu (66%) and Sb (32%) in the T2 line at 126 cm⁻¹; Li2 (74%) and Li1 (20%) in the T2 line at 242 cm⁻¹. An element's sites are numbered in the structure's order.", "With a least direct gap of only 1.43 eV in r²SCAN, the Raman strengths are rough, and in our test a gap of 1.2 eV gave ZnO the wrong strongest line. They grow fast as a gap narrows, so any error in the gap shows in them, and a laser of 2.33 eV that is near the real gap, or above it, gives other strengths, by resonance.", "The remaining notes are on the crystal's structure and ground state.", "Another structure of this formula, one built by analogy with a form of Li₂CuAs, in space group P6_3/mmc, lies 7 meV per atom below the crystal.", "Without spin–orbit coupling, a narrow gap in r²SCAN of a compound of Sb, Te, Hg or Tl can be too wide as well as too narrow."]}, "run_times": {"this_property": ["r²SCAN DFPT Γ-point phonons, permittivity and Born charges with their ground state (4 atoms, 7×7×7 k-mesh, 10×10×10 k-mesh for the density and further k-points of its own for the field's response): 34 s on 4 vCPUs (AMD EPYC).", "r²SCAN DFPT Raman tensors and χ⁽²⁾ with their ground state (4 atoms, 5×5×5 k-mesh, 12×12×12 k-mesh for the density and further k-points of its own for the field's response): 43 s on 16 vCPUs (AMD EPYC).", "Together these used 14 vCPU-minutes."]}}